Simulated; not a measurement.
{"formula": "Mg2Au2Al", "space_group": "P4/mbm", "property": "electric field gradients and quadrupole couplings", "method": {"name": "r²SCAN", "program": "dft", "known_error": "These runs use's own PAW data, which differ from the ground state's."}, "notes": ["The gradients are for atoms at rest. Vzz is the tensor's principal value of largest size. A coupling is the size of eQVzz/h, for the isotope's tabulated quadrupole moment Q (Stone, IAEA, INDC(NDS)-0833, 2021).", "Spin–orbit coupling is left out, which can move the gradients at and beside Au. In our tests it moved some heavy elements' by next to nothing, and Bi's in Bi₂Se₃ by over half."], "caution": "Some of these results are doubtful; see the notes after them.", "structure": {"cell": {"a": 6.92, "c": 3.878}, "sites": [["Mg", "4g", 0.1576, 0.6576, 0], ["Au", "4h", 0.3516, 0.8516, 0.5], ["Al", "2b", 0, 0, 0.5]], "relaxed_in": "r²SCAN", "starting_structure": "a calculated one from the Alexandria database"}, "values": {"sites": {"Mg": {"Vzz_1e21_V_per_m2": 1.13, "asymmetry": 0.35, "isotope": "25Mg", "quadrupole_coupling_size_MHz": 5.41, "highest_NQR_line_MHz": 1.59}, "Au": {"Vzz_1e21_V_per_m2": 7.57, "asymmetry": 0.03, "Vzz_axis": "along c", "isotope": "197Au", "quadrupole_coupling_size_MHz": 100, "highest_NQR_line_MHz": 50.1}, "Al": {"Vzz_1e21_V_per_m2": 3.8, "asymmetry": 0.0, "isotope": "27Al", "quadrupole_coupling_size_MHz": 13.5, "highest_NQR_line_MHz": 4.04}}}, "ground_state": {"method": "r²SCAN", "program": "dft", "energy_above_hull_meV_per_atom": 93, "magnetic_order": "none"}, "notes_on_the_results": {"notes": ["By Löwdin's projections in the DFT code, Au's d orbitals hold 9.75 electrons, and dxy + dx²−y² − (dxz + dyz)/2 − dz² is −0.03, with z along the axis of Vzz. These counts move charge from anions to cations, so they compare only between sites with like neighbours, and to about 0.03 electron. A positive imbalance makes Vzz more positive, but uneven p orbitals, which aren't counted, often outweigh it.", "The gradient at Au is less sure than the known error says. Those of linear gold(I) were 11 to 38% too small, and those of square-planar gold(III) up to 1.9 mm/s off, most of all where the measured one is near zero.", "At Mg and Al, a coarser mesh of k-points may change the gradient by up to a quarter, or by 0.04 × 10²¹ V/m² where it is small."]}, "run_times": {"this_property": ["r²SCAN single point with electric field gradients (10 atoms, 2,106 k-points): 88 s on 4 vCPUs (Intel Xeon).", "r²SCAN single point with electric field gradients on a coarser k-mesh as a check (10 atoms, 980 k-points): 54 s on 4 vCPUs (Intel Xeon).", "r²SCAN single point (10 atoms, 450 k-points): 39 s on 4 vCPUs (Intel Xeon).", "Together these used 12 vCPU-minutes."]}}